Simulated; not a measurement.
{"formula": "Cs3Au3Bi2", "space_group": "R-3m", "property": "band gap", "method": {"name": "HSE06, without phonons or spin–orbit coupling, but for the values that name the coupling", "program": "dft", "known_error": "In our tests on 56 compounds of Tl, Pb or Bi, HSE06 without spin–orbit coupling missed the measured gap by 0.5 eV on average, and was usually too wide."}, "notes": ["HSE06's band edges were sought on its k-mesh, at points where the ground state's bands lie at or near their edges, and where its own levels pointed to a narrower gap. So a place that symmetry doesn't fix is usually taken from those bands, and is only rough.", "The change that spin–orbit coupling makes to the gap is from HSE06 made self-consistent with it.", "In our tests on 16 gaps under 4 eV, HSE06 with the coupling was 0.2 eV narrower than measured on average, and it can be 1 eV narrower in an ionic crystal.", "Coordinates of k are in the reciprocal axes of the conventional cell."], "values": {"band_gap_eV": 1.53, "gap_type": "indirect", "valence_top_at": "near k = (0.19, 0.41, 1)", "conduction_bottom_at": "zone-boundary point k = (0, 0, 1.5)", "least_direct_gap_eV": 1.76, "least_direct_gap_at": "zone-boundary point k = (0, 0.5, 1)", "band_gap_with_spin_orbit_eV": 1.31, "least_direct_gap_with_spin_orbit_eV": 1.78}, "structure": {"cell": {"a": 6.72, "c": 22.559}, "sites": [["Cs", "3a", 0, 0, 0], ["Cs", "6c", 0, 0, 0.4195], ["Au", "9d", 0.5, 0, 0.5], ["Bi", "6c", 0, 0, 0.2526]], "relaxed_in": "r²SCAN+rVV10", "starting_structure": "a calculated one, made by putting other elements into a structure from the Materials Project or the Crystallography Open Database and relaxing it with the learned potential PET-OMat"}, "ground_state": {"method": "r²SCAN+rVV10", "program": "dft", "energy_above_hull_meV_per_atom": 0, "band_gap_eV": 1.27, "band_gap_with_spin_orbit_eV": 1.06, "magnetic_order": "none"}, "run_times": {"this_property": ["HSE06 single point with band energies, 2 runs (8 atoms): 11 s (16 k-points, bands at 3 k-points) and 29 s (4×4×4 k-mesh, bands at 2 k-points) on 16 vCPUs (AMD EPYC).", "HSE06+SOC single point with band energies (8 atoms, 16 k-points, bands at 3 k-points): 85 s on 16 vCPUs (AMD EPYC).", "Together these used 33 vCPU-minutes."]}}